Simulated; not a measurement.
{"formula": "BaLaCo4P4", "space_group": "P4/mmm", "property": "magnetocrystalline anisotropy and orbital moments", "method": {"name": "r²SCAN with spin–orbit coupling, in the projected form, by second variation, summed by tetrahedra, without the spins' canting", "program": "dft", "known_error": "On 20 ferromagnetic metals in our tests, given their measured structures and orders, it had the measured easy direction for 16 and the anisotropy constant within a factor of two for 10, but another order can reverse its sign. r²SCAN has no unique form for spins that can tilt. On 60 random magnets with small cells, in the DFT code but with smearing, older PAW data and coarser k-meshes, the spin–orbit part in its multicollinear form, which we trust less, differed from the projected form's by a median of 21%, and had the other sign for 6."}, "notes": ["The anisotropy is for 0 K, and includes the dipolar energy. We haven't tested the orbital moments against measurements.", "The remaining notes are on the crystal's structure and ground state.", "r²SCAN puts the magnetic metals Cr, Fe and Co too low in energy beside many of their compounds, so one that has been made can seem unstable, most of all where that element is among its competing phases.", "r²SCAN can give a metal moments that are too large, or that the real one lacks, and can choose the wrong order."], "caution": "The crystal's structure or ground state is in some doubt; see the notes after the results.", "values": {"anisotropy_constant_MJ_per_m3": -0.74, "anisotropy_energy_meV_per_magnetic_atom": -0.2, "easy_plane_at_right_angles_to": "c", "direction_is_clear_of_the_k_point_error": true, "orbital_moments_μB": {"spins along c": {"La": -0.021, "Co": 0.011}, "spins along a": {"La": -0.001, "Co": 0.017}}}, "structure": {"cell": {"a": 3.805, "c": 11.701}, "sites": [["Ba", "1a", 0, 0, 0], ["La", "1d", 0.5, 0.5, 0.5], ["Co", "4i", 0, 0.5, 0.2637], ["P", "2g", 0, 0, 0.3576], ["P", "2h", 0.5, 0.5, 0.1693]], "relaxed_in": "r²SCAN", "starting_structure": "a calculated one, made by putting other elements into a structure from the Materials Project or the Crystallography Open Database and relaxing it with the learned potential PET-OMat"}, "ground_state": {"method": "r²SCAN", "program": "dft", "energy_above_hull_meV_per_atom": 6, "magnetic_order": "antiferromagnetic", "kind_of_order_is_decided_in_this_method": false}, "notes_on_the_results": {"notes": ["In the calculated order, spins are parallel out to 6.15 Å, and opposed in all of the Co–Co pairs at 6.17 Å and in none at 6.71 Å. The real crystal's pattern can be another.", "Spin–orbit coupling is added to the collinear state by second variation. In r²SCAN the spin moments within atomic spheres are La ±0.13, Co ±0.69 μB.", "The spins lie in the plane at right angles to c. Along c they cost 0.196 meV per magnetic atom more, so K = −0.74 MJ/m³, to within about 0.01 from the k-points and how they are summed.", "In meV per magnetic atom, the energy along a less that along c is made of −0.189 from spin–orbit coupling in second variation with smearing, +0.001 from removing the smearing and −0.008 from the dipolar fields between the atoms (without a sample's shape). Half the change in each element's spin–orbit energy is Ba −0.016, La −0.030, Co −0.144, P +0.007. That splits what two elements cause together equally between them, and would add up to the first part if second order were exact.", "Orbital moments are means over a site's atoms, projected on orthogonalised (Löwdin) atomic orbitals, in second variation, and positive where parallel to the atom's spin.", "The dipolar part is summed over the spin density of the run without spin–orbit coupling. It leaves out each atom's field on itself, taking an atom to be all the points that lie nearest to it. With touching spheres as the atoms, it would be −0.007 meV per magnetic atom, in place of −0.008.", "In its projected form, r²SCAN sees the spin density only along the direction that is being tested, so a tilt of the spins away from that direction has no exchange field. Symmetry lets the spins cant when they lie along some of these directions. The projected form leaves out the energy of that canting, which can exceed the whole anisotropy, and reverse its sign.", "The finest k-mesh has 1,296 points. The directions' energies are summed on it by tetrahedra, which have no smearing but converge more slowly with the k-mesh. The density, the spin and orbital moments and the elements' shares have a Gaussian smearing of 0.1 eV. The PAW data and the cutoff, of 561 eV, are the defaults of the DFT code.", "The remaining notes are on the crystal's structure and ground state.", "The magnetic order is undecided, since the lowest states are too close to rank with confidence."]}, "run_times": {"this_property": ["r²SCAN single point (20 atoms, 162 k-points, spin-polarised): 39 s on 8 vCPUs (Intel Xeon).", "NumPy and SciPy, dipolar sum over the spin density: 16 s on 8 vCPUs (Intel Xeon).", "r²SCAN single point with force-theorem magnetic anisotropy, continued from the converged state, 2 runs (20 atoms, 162 k-points, spin-polarised): 3.0 min and 10 min (1,296-point k-mesh for the non-self-consistent bands) on 8 vCPUs (Intel Xeon).", "Together these used 1.9 vCPU-hours."]}}